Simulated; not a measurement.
{"step": "TiBr4* + H* → TiBr3* + HBr*", "covered_by": "H*, 24 in the cell, or 17.6 a nm²", "face": "C54-TiSi₂(111)", "about": "Part of a network of reactions for the thermal atomic layer deposition of TiSi2 on itself. The slab was cut from the crystal at rev-vdW-DF2's lattice (a = 4.805, b = 8.267, c = 8.541 Å), and is 6.9 Å thick, with its lowest 42% of atoms held and Si outermost. In rev-vdW-DF2 it had the lowest surface energy of 26 endings of 9 low-index faces that aren't polar, each in its smallest cell, at chemical potentials midway between those of the film's equilibria with its two neighbouring solids. In rev-vdW-DF2's tests of this slab with Cl, CO and an adatom, a finer k-mesh than the energies' moved an energy of adsorption by up to 0.01 eV (1.1%), a wider cell (where the site was the same) by 0.006 eV (0.5%), and more held layers by 0.04 eV (3.5%), where the percentages are of those energies' mean size. The film is taken to be this form of the crystal, though it may grow in another, or be amorphous.", "method": "Plane-wave PAW DFT in our DFT code. rev-vdW-DF2 made the structures and vibrations, from starts that learned potentials proposed, and r²SCAN+rVV10, optB88-vdW and RPBE are single points on those structures. optB88-vdW is close kin to rev-vdW-DF2, so their agreement shows little. RPBE has no dispersion, so it binds large fragments too weakly, to the slab and to each other. A star marks what is adsorbed. Energies are electronic, with no zero-point energy unless they say so. PET-MAD ran with D3 dispersion. The slab is Ti24Si48, with its lowest 30 atoms held, in a cell of 1.36 nm² by 25 Å, with a dipole correction. Its k-mesh is 2×2 shifted for structures and 3×3 for energies, which are extrapolated from a Gaussian smearing of 0.2 eV. Each energy had a search for lower electronic states. rev-vdW-DF2's also tested for a magnet, and the other methods have spin only where it found one. In a bond or a structure the slab's atoms are marked (s) and the layer's (l), and z is from the slab's highest atom under the layer alone. Atoms count as bonded within 1.22 times the sum of their covalent radii plus 0.1 Å, and hollows of different stacking aren't told apart. Wavenumbers are with the slab held still, so by the reduced mass the stretch of a bond to one of its atoms is too low, by up to about half where that atom is much the lighter. The layer is held still too, so the stretch of a heavy atom's bond to one of its light atoms can be several times too low. The layer's copies are spectators, and whatever the equation names is added to them. Every structure has that same count, which stay whole on the slab but are arranged anew, and its energy is taken against the layer alone, as its own search arranged it, which needn't be the lowest way. What is added can squeeze the spectators into the rest of a small cell, which can cost more than on a wide face at this coverage. Only a metal atom that is added, bare or in a complex, may bond to spectators, and not if one of its ligands is their like. Any other bond to one counts as another species, and so as another step. Whether such a layer would form, or last at a process's temperature, isn't tested here. Each reactant and product is at its lowest found, in a cell of its own with the whole layer. But TiBr4* was sought by landing the free molecule, so a lower form may lie behind a barrier. A path may pass through such a form, and the values still count from the given one.", "the_layer_alone_in_rev-vdW-DF2": {"copies_by_their_bonds": {"H to 1 Si and 1 Ti": 13, "H to 1 Si": 8, "H to 2 Ti": 2, "H to 1 Si and 2 Ti": 1}, "it_rebuilds_the_face": "It moves atoms of the slab by up to about 1.5 Å."}, "search": "The learned potential PET-MAD began 18 scans and 40 guesses with the bonds half made, tried tops in 112 further arrangements of the spectators, and refined the lowest. DFT tried 1 of its lowest paths, and a lower one may exist. Moves between sites, of the spectators too, are taken to be faster than the step.", "known_errors": ["Against 15 barriers of small molecules on Ru, Rh, Ir and NiAl, derived from measurements (three are those of functionals that match molecular beams, one of them RPBE), the mean absolute error was 0.41 eV (46% of the mean size) in rev-vdW-DF2, 0.50 (55%) in r²SCAN+rVV10, 0.35 (39%) in optB88-vdW and 0.16 (18%) in RPBE. On average rev-vdW-DF2 put the 7 from the gas 0.56 eV (77%) too low, the 5 splittings on the surface 0.29 eV (31%) too low and the 3 recombinations 0.28 eV (22%) too high. In rev-vdW-DF2, 29 differences between them of over 0.2 eV (0.87 on average) were 58% off, and 86% had the right sign. So rev-vdW-DF2 missed our pass mark (0.2 eV and 25%, with differences under 50% off and 85% right in sign). RPBE met it. Trends between faces are barely tested. No measured case had a halogen, a precursor or a large ligand, or was on Mo or a silicide.", "In all 26 whole reactions that were checked against tabulated enthalpies (of metal halides, carbonyls and RuO₄), all four methods put the way from the gaseous precursor to the film too far uphill, by a mean 1.6 to 1.9 eV a molecule (47% to 57% of the mean size). Their spread doesn't show this error, and how it's shared among the steps is unknown.", "That check is of clean faces. Among spectators only two values were checked, water's binding among O on Ru and CO's barrier to burning among O on Rh (with 0.44 of a layer, against the measured 0.5), and the mean absolute error was 0.18 eV (20% of the mean size) in rev-vdW-DF2, 0.33 (37%) in r²SCAN+rVV10, 0.18 (21%) in optB88-vdW and 0.27 (30%) in RPBE. These are too few for a pass.", "A lower arrangement may exist. A fragment that is no step's reactant has seldom had such a start.", "Of 161 random states and tops on covered faces, a search twice as long from another seed found one lower by over 0.1 eV for 29 (18%), by 1.12 eV at most, and only a higher one for 25. It found one for 1 of the 2 that had none.", "In 14 random cases with no spin in the narrower cells, VASP's r²SCAN+rVV10 gave the saddles' heights over their two ends within 0.008 eV of this program's on average (1.0% of their mean size), and 0.04 eV at worst."], "outcome": "On the lowest proposed path DFT couldn't converge this step's saddle, so the barrier is only an estimate, which may be too high or too low. The top is no stationary point: DFT relaxed it with its reacting coordinates held where PET-MAD's path was highest, and with springs on any other bond within the adsorbate that was about to part. ", "top_above_the_reactants_eV": {"clean": {"rev-vdW-DF2": 1.26, "r²SCAN+rVV10": 1.32, "optB88-vdW": 1.23, "RPBE": 1.03}}, "in_rev-vdW-DF2": {"apart": {"TiBr4*": "no bond to the slab", "H*": "H to 1 Si and 1 Ti"}, "at_the_top": {"bonds_to_the_slab_Å": {"Ti1–Si(s)": [2.6]}, "own_bonds_Å": {"Ti1–Br3": 2.35, "Ti1–Br4": 2.38, "Ti1–Br5": 2.38, "Br2–H6": 1.53}, "bader_charge_e": 0.02, "bader_charges_e": {"Ti1": 1.64, "Br2": -0.25, "Br3": -0.47, "Br4": -0.49, "Br5": -0.47, "H6": 0.07}, "work_function_eV": {"the_layer_alone": 4.68, "with_it": 5.38}, "wavenumbers_cm-1": "19i 25 31 35 48 51 56 62 71 78 97 162 294 335 360 451 570 1394", "to_the_nearest_spectators_Å": ["Ti1–H(l) 1.85", "H6–H(l) 2.25", "Br4–H(l) 2.95"]}}, "notes": ["TiBr4* is bound differently on the clean face (Ti to 2 Si and 1 Ti; Br to 1 Ti (×2)), so the two faces' values are of unlike states."], "doubts": ["Some of these results are doubtful; see the notes after them."], "notes_on_the_results": {"doubts": ["In rev-vdW-DF2 1 of 7 starts of TiBr4* didn't stay as they were. The lowest of those moved an atom of the surface by 2.1 Å, 0.18 eV above the given state.", "In rev-vdW-DF2 1 of 5 starts of TiBr4* on the clean face didn't stay as they were. The lowest of those became TiBr3* + Br*, 0.01 eV below the given state, which may be short-lived.", "H*, with the layer, moves an atom of the slab by about 1.49 Å, so it doesn't simply lie on the face as that was cut."]}, "run_times": ["a search for a fragment's layers with the learned potential PET-MAD (104 atoms): 2,263 s on 16 vCPUs (AMD EPYC).", "anneals by molecular dynamics, and relaxations with a learned potential, and not DFT (96 atoms): 98 s on one shared H100.", "relaxations with a learned potential, and not DFT (96 atoms): 1 s on one shared H100.", "rev-vdW-DF2 relaxation of a slab in our DFT code, 5 runs (96 atoms): 48 to 67 s each on 16 vCPUs (AMD EPYC).", "rev-vdW-DF2 single point on a slab in our DFT code, with a search for lower electronic states, 4 runs (96 to 102 atoms): 20 to 238 s each on 16 vCPUs (AMD EPYC).", "a search for a fragment's poses with the learned potential PET-MAD (77 atoms): 675 s on 16 vCPUs (AMD EPYC).", "a search for a step's saddles with the learned potential PET-MAD, 2 runs (78 to 102 atoms): 1,673 to 4,032 s each on 16 vCPUs (AMD EPYC).", "a search for a fragment's poses among spectators with the learned potential PET-MAD (101 atoms): 2,011 s on 16 vCPUs (AMD EPYC).", "rev-vdW-DF2 search for a saddle and its ends in our DFT code, with the learned potential PET-MAD choosing the steps (102 atoms): 9,702 s on 16 vCPUs (Intel Xeon).", "r²SCAN+rVV10 single point on a slab in our DFT code, with a search for lower electronic states, 2 runs (96 to 102 atoms): 171 to 294 s each on 16 vCPUs (Intel Xeon).", "optB88-vdW single point on a slab in our DFT code, with a search for lower electronic states, 2 runs (96 to 102 atoms): 31 to 170 s each on 16 vCPUs (Intel Xeon).", "RPBE single point on a slab in our DFT code, with a search for lower electronic states, 2 runs (96 to 102 atoms): 43 to 106 s each on 16 vCPUs (Intel Xeon).", "rev-vdW-DF2 force constants of an adsorbate by finite differences in our DFT code (102 atoms): 765 s on 16 vCPUs (Intel Xeon)."]}